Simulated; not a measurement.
{"formula": "LaIr2Al3", "space_group": "P6/mmm", "property": "relaxed structure and formation energy", "method": {"name": "r²SCAN", "program": "dft", "known_error": "On alloys and other crystals with few anions or none in our tests, it missed measured formation enthalpies by 0.05 eV per atom and volumes by 1.5% on average. Its competing phases and elements may have used any of our builds. Put on one zero, their energies agreed within 0.13 meV per atom in nine of ten, but about one magnetic run in fifty ended in another state."}, "notes": ["A learned potential took the relaxation's first steps, and DFT finished it. No distortion of lower symmetry was looked for, except any that an order of spins or orbitals brings, so the crystal may be unstable against one.", "The values with spin–orbit coupling rest on a further run, with no atom moved. All the others leave it out.", "The hull is built from a list of measured and predicted phases of these elements, in the same method. Most of those were relaxed by a learned potential and then loosely by DFT, which in a few left the potential's cell as it was.", "In our tests the cohesive energies of 22 transition metals missed by 0.4 eV per atom on average, and a compound carries its elements' errors in proportion.", "The states at the Fermi level are averaged over about 0.1 eV.", "The formation energy is relative to double hcp La, fcc Ir and fcc Al."], "values": {"formation_energy_eV_per_atom": -0.827, "energy_above_hull_meV_per_atom": 113, "cohesive_energy_eV_per_atom": 5.65, "band_gap_eV": 0.0, "states_at_fermi_level_per_eV_per_atom": 0.4, "unenhanced_sommerfeld_coefficient_mJ_per_K2_per_mol_of_atoms": 0.93, "density_g_per_cm3": 9.25, "volume_Å3_per_atom": 18.07, "magnetic_order": "none", "formation_energy_with_spin_orbit_eV_per_atom": -0.819, "band_gap_with_spin_orbit_eV": 0.0, "states_at_fermi_level_with_spin_orbit_per_eV_per_atom": 0.42, "dimensions_of_bonding": 3, "is_polar": false, "nearest_neighbours_Å": {"Ir–Al": 2.6, "La–Ir": 3.19}, "neighbours": {"La": "6 Ir at 3.19 Å, 12 Al at 3.44 Å and 2 La at 4.10 Å", "Ir": "6 Al at 2.60 Å, 3 Ir at 3.19 Å and 3 La at 3.19 Å", "Al": "4 Ir at 2.60 Å, 4 Al at 2.76 Å and 4 La at 3.44 Å [icosahedron]"}, "lowest_mixture_of_other_formulas": [{"formula": "LaIr2Al2", "space_group": "P4/nmm", "share_of_atoms": 0.556, "formation_energy_eV_per_atom": -0.966, "structure_is_from": "OQMD"}, {"formula": "La2Ir3Al9", "space_group": "Cmcm", "share_of_atoms": 0.389, "formation_energy_eV_per_atom": -0.887, "structure_is_from": "the Materials Project"}, {"formula": "IrAl", "space_group": "Pm-3m", "share_of_atoms": 0.056, "formation_energy_eV_per_atom": -1.037, "structure_is_from": "the Materials Project"}], "energy_above_that_mixture_meV_per_atom": 113}, "structure": {"cell": {"a": 5.527, "c": 4.099}, "sites": [["La", "1a", 0, 0, 0], ["Ir", "2c", "1/3", "2/3", 0], ["Al", "3g", 0.5, 0, 0.5]], "relaxed_in": "r²SCAN", "before_relaxation": {"source": "a calculated one from the Alexandria database", "space_group": "P6/mmm", "cell": {"a": 5.558, "c": 4.106}, "sites": [["La", "1a", 0, 0, 0], ["Ir", "2c", "1/3", "2/3", 0], ["Al", "3g", 0.5, 0, 0.5]]}}, "notes_on_the_results": {"notes": ["Another structure of this formula, one from Alexandria in space group Cmcm, lies 101 meV per atom below the crystal. That structure has a formation energy of −0.928 eV per atom and 18.5 Å³ per atom, and is listed with 12 atoms in its primitive cell. On its own mesh of k-points, that structure's gap is zero in r²SCAN.", "No lower state came from starting with parallel or opposed spins."]}, "run_times": {"relaxation_and_ground_state": ["The learned potential PET-MAD, first guess at the structure, which DFT may not use (6 atoms): 14 s on 4 vCPUs (AMD EPYC).", "r²SCAN single point, 12 runs: from 6 s (6 atoms, 441 k-points, light settings) to 19 s (12 atoms, 245 k-points, spin-polarised, light settings) on 4 vCPUs (Intel Xeon), summing to 2.3 min.", "r²SCAN single point, 2 runs (12 atoms, spin-polarised, light settings): 6 s (240 k-points) and 11 s (216 k-points) on 16 vCPUs (Intel Xeon).", "r²SCAN relaxation (6 atoms, 441 k-points, 5 steps): 18 s on 4 vCPUs (Intel Xeon).", "r²SCAN relaxation (6 atoms, 972 k-points, 4 steps): 8 s on 16 vCPUs (Intel Xeon).", "r²SCAN single point with band energies (6 atoms, 490 k-points, bands at 171 k-points): 17 s on 4 vCPUs (Intel Xeon).", "r²SCAN single point with density of states (6 atoms, 189 k-points, 1,512-point k-mesh for the density of states): 13 s on 4 vCPUs (Intel Xeon).", "r²SCAN+SOC single point with density of states (6 atoms, 189 k-points, 1,512-point k-mesh for the density of states): 11 s on 16 vCPUs (Intel Xeon).", "Together these used 23 vCPU-minutes."]}}